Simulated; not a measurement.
{"material": "amorphous Zr₀.₆Hf₀.₄O₂ on SiGe", "family": "amorphous insulators on silicon, germanium and other cubic channels", "design": {"channel": "SiGe", "host": "Zr", "guest": "Hf", "share": 0.4, "nitrogen": 0}, "what": "one periodic stack of amorphous Zr₀.₆Hf₀.₄O₂ and SiGe(001), with two interfaces", "formula": "Hf16Zr24Ge44O96Si44", "method": "A stack is periodic, with two abrupt interfaces on SiGe(001), and has no native oxide, interlayer, hydrogen or fixed charge. The insulator has just enough extra anions to take the electrons of the faces' cut bonds. The channel is an unstrained, ordered cell of eight atoms, and not a random alloy. The insulator was melted and quenched between the faces by the learned potential PET-MAD, with every mass set to 25 u, under restraints that keep the channel whole, its back bonds free of anions, the anions apart and the film unpolarised. Then r²SCAN relaxed it for up to about eight steps at one k-point, with the channel's inner planes held, and lined up the two sides by the potentials at their atoms. The insulator's edges are medians over 6 cells of the glass alone, which PET-MAD quenched and r²SCAN relaxed. They are from PBE0 with 1/ε∞ of exact exchange, in one snapshot of PET-MAD's zero-point and 300 K vibrations. The channel's edges are HSE06's at r²SCAN's lattice, with the valence edge raised as spin–orbit coupling raises r²SCAN's. The code is our DFT code, but for the channel's lattice and spin–orbit shift and the glass's ε∞, which are VASP's.", "check_against_measurements": {"summary": "This method failed its check, against internal photoemission from one group on 12 channels and photoemission from seven groups on silicon. Between channels, a change in the insulator's conduction edge over the channel's valence edge was 0.68 eV off (root mean square), where 0.5 was allowed and predicting no change gives 0.70. A change of insulator was 0.69 eV off for electrons, against 0.64, and 0.87 for holes, against 0.92. Without silica, both were about twice as far off as predicting no change. Against internal photoemission, the conduction edges of insulators other than silica lay 0.5 eV too low on silicon, on average, and 0.5 eV too high on germanium. Barriers for holes were 0.7 eV too high on average, and Al₂O₃'s and HfO₂'s on silicon 0.9 to 2.3 eV too high. Nine of the alloy channels weren't compared, SiGe among them. The channel's gap, which the barrier for electrons subtracts, is unchecked, as are the density, the permittivity and the bonds.", "properties": {}}, "caveats": ["The potential feels no long-range field, and it sets where the ions near the interface end up, and so the interface's dipole. Melting eight pairs again in r²SCAN moved their mean barriers by up to 0.7 eV, and the standard errors leave that out.", "A stack has a gap if r²SCAN gives it over 0.3 eV at its one k-point. The others are averaged in, and the mean is unsound if they are the majority.", "By our own rule, a cell is partly crystallised if its cations' strongest Bragg peak is over half a perfect crystal's. Glassy ones have 0.15 to 0.4 of it, and some lie between.", "The hybrid's gaps of these glasses can miss those of real films by about 2 eV either way. Silica's is 9.9 eV against a measured 8.9 (Afanas'ev and Stesmans, 2000)."], "this_stack": {"electron_barrier_ev": 1.837, "hole_barrier_ev": 2.915, "r2scan_gap_at_one_k_point_ev": 1.055}, "mean_of_all_stacks": {"electron_barrier_ev": 1.736, "hole_barrier_ev": 3.017, "percent_with_a_gap": 70.0}, "partly_crystallised": false, "strongest_bragg_peak_of_the_cations": 0.393, "mean_atom_of_the_channel_faces": {"bonds_to_insulator_anions": 2.062, "bonds_to_insulator_cations": 0.0, "bonds_along_the_face": 0.0, "share_with_under_four_bonds": 0.0}, "largest_force_left_ev_angstrom": 0.093, "quench_ps": 13.8, "structure_from_learned_potential": {"lattice_angstrom": [[11.106, 0.0, 0.0], [0.0, 11.106, 0.0], [0.0, 0.0, 30.202]], "sites_fractional": [["Si", 0.0348, 0.0219, 0.463], ["Ge", 0.2344, 0.2372, 0.4572], ["Si", 0.0028, 0.527, 0.4655], ["Ge", 0.2255, 0.7276, 0.4643], ["Si", 0.5206, 0.0226, 0.465], ["Ge", 0.7328, 0.2296, 0.4498], ["Si", 0.5337, 0.5166, 0.4676], ["Ge", 0.7199, 0.7443, 0.4615], ["Si", 0.1073, 0.3801, 0.4179], ["Ge", 0.3814, 0.1226, 0.4152], ["Si", 0.1237, 0.8752, 0.4158], ["Ge", 0.3824, 0.6192, 0.421], ["Si", 0.6189, 0.382, 0.413], ["Ge", 0.8875, 0.1142, 0.4135], ["Si", 0.6053, 0.8764, 0.415], ["Ge", 0.8751, 0.6336, 0.4161], ["Si", 0.0016, 0.2501, 0.3685], ["Ge", 0.25, 0.999, 0.3691], ["Si", 0.0021, 0.7532, 0.3688], ["Ge", 0.246, 0.4986, 0.3718], ["Si", 0.5002, 0.2516, 0.3682], ["Ge", 0.7454, 0.9948, 0.3694], ["Si", 0.4955, 0.7453, 0.3693], ["Ge", 0.7498, 0.5045, 0.3687], ["Si", 0.1223, 0.125, 0.3218], ["Ge", 0.3778, 0.375, 0.3218], ["Si", 0.1223, 0.625, 0.3218], ["Ge", 0.3778, 0.875, 0.3218], ["Si", 0.6223, 0.125, 0.3218], ["Ge", 0.8778, 0.375, 0.3218], ["Si", 0.6223, 0.625, 0.3218], ["Ge", 0.8778, 0.875, 0.3218], ["Si", 0.0027, 0.0, 0.2758], ["Ge", 0.2472, 0.25, 0.2758], ["Si", 0.0027, 0.5, 0.2758], ["Ge", 0.2472, 0.75, 0.2758], ["Si", 0.5027, 0.0, 0.2758], ["Ge", 0.7472, 0.25, 0.2758], ["Si", 0.5027, 0.5, 0.2758], ["Ge", 0.7472, 0.75, 0.2758], ["Si", 0.1223, 0.375, 0.2298], ["Ge", 0.3778, 0.125, 0.2298], ["Si", 0.1223, 0.875, 0.2298], ["Ge", 0.3778, 0.625, 0.2298], ["Si", 0.6223, 0.375, 0.2298], ["Ge", 0.8778, 0.125, 0.2298], ["Si", 0.6223, 0.875, 0.2298], ["Ge", 0.8778, 0.625, 0.2298], ["Si", 0.0027, 0.25, 0.1839], ["Ge", 0.2472, 0.0, 0.1839], ["Si", 0.0027, 0.75, 0.1839], ["Ge", 0.2472, 0.5, 0.1839], ["Si", 0.5027, 0.25, 0.1839], ["Ge", 0.7472, 0.0, 0.1839], ["Si", 0.5027, 0.75, 0.1839], ["Ge", 0.7472, 0.5, 0.1839], ["Si", 0.1223, 0.125, 0.1379], ["Ge", 0.3778, 0.375, 0.1379], ["Si", 0.1223, 0.625, 0.1379], ["Ge", 0.3778, 0.875, 0.1379], ["Si", 0.6223, 0.125, 0.1379], ["Ge", 0.8778, 0.375, 0.1379], ["Si", 0.6223, 0.625, 0.1379], ["Ge", 0.8778, 0.875, 0.1379], ["Si", 0.0108, 0.993, 0.0915], ["Ge", 0.2508, 0.2444, 0.0916], ["Si", 0.0072, 0.4982, 0.0914], ["Ge", 0.2502, 0.7468, 0.0879], ["Si", 0.5094, 0.9949, 0.0914], ["Ge", 0.7525, 0.2463, 0.0897], ["Si", 0.5048, 0.5042, 0.0917], ["Ge", 0.747, 0.7513, 0.0938], ["Si", 0.122, 0.3658, 0.0456], ["Ge", 0.3927, 0.1246, 0.0467], ["Si", 0.1266, 0.872, 0.0397], ["Ge", 0.3901, 0.6267, 0.0409], ["Si", 0.6276, 0.383, 0.0466], ["Ge", 0.8915, 0.1175, 0.0457], ["Si", 0.6153, 0.8571, 0.0452], ["Ge", 0.8906, 0.6397, 0.0504], ["Si", 0.0357, 0.2166, 0.9985], ["Ge", 0.256, 0.0133, 0.9974], ["Si", 0.9864, 0.7613, 0.9945], ["Ge", 0.2772, 0.4653, 0.0027], ["Si", 0.4953, 0.2707, 0.0027], ["Ge", 0.7714, 0.9648, 0.0063], ["Si", 0.526, 0.7258, 0.9851], ["Ge", 0.7546, 0.5271, 0.0051], ["O", 0.3357, 0.2931, 0.6858], ["Hf", 0.1733, 0.6361, 0.7154], ["O", 0.3105, 0.2851, 0.5054], ["Zr", 0.841, 0.9629, 0.7376], ["O", 0.7455, 0.8048, 0.8773], ["O", 0.6784, 0.273, 0.8076], ["O", 0.0706, 0.5524, 0.5878], ["Hf", 0.686, 0.7815, 0.6417], ["Zr", 0.1532, 0.3178, 0.72], ["Hf", 0.5334, 0.1684, 0.8296], ["O", 0.5359, 0.8073, 0.6868], ["O", 0.0166, 0.6226, 0.8463], ["O", 0.1978, 0.7564, 0.7783], ["Zr", 0.4083, 0.3115, 0.558], ["O", 0.1134, 0.8548, 0.6059], ["Zr", 0.361, 0.7595, 0.8119], ["Hf", 0.5129, 0.265, 0.7152], ["Zr", 0.9709, 0.2342, 0.884], ["O", 0.2852, 0.8125, 0.8801], ["O", 0.7174, 0.4468, 0.5822], ["O", 0.0349, 0.6889, 0.6754], ["Zr", 0.3563, 0.4643, 0.6482], ["O", 0.472, 0.8644, 0.7798], ["O", 0.9192, 0.0266, 0.6762], ["Hf", 0.3824, 0.7722, 0.6485], ["Zr", 0.0139, 0.7629, 0.8027], ["O", 0.2158, 0.5228, 0.9518], ["O", 0.1997, 0.1572, 0.7525], ["O", 0.9972, 0.3692, 0.7467], ["O", 0.0237, 0.886, 0.7371], ["Zr", 0.5374, 0.9743, 0.7248], ["O", 0.4714, 0.4598, 0.5957], ["O", 0.8698, 0.1247, 0.7577], ["O", 0.1713, 0.4805, 0.6728], ["Hf", 0.2395, 0.1704, 0.8186], ["O", 0.0868, 0.2592, 0.6642], ["O", 0.303, 0.9802, 0.9406], ["O", 0.7485, 0.8323, 0.5088], ["O", 0.1568, 0.1384, 0.9913], ["O", 0.1352, 0.1437, 0.8734], ["O", 0.2508, 0.7675, 0.5198], ["O", 0.2426, 0.7942, 0.6948], ["Zr", 0.0184, 0.4506, 0.8108], ["Hf", 0.8771, 0.9243, 0.907], ["O", 0.5355, 0.8421, 0.9501], ["O", 0.0076, 0.6135, 0.7561], ["Zr", 0.4527, 0.9386, 0.8984], ["Hf", 0.5916, 0.5753, 0.5664], ["O", 0.943, 0.3479, 0.5782], ["Zr", 0.9473, 0.5517, 0.9132], ["O", 0.2855, 0.6507, 0.6133], ["O", 0.1818, 0.349, 0.8145], ["O", 0.8698, 0.4871, 0.9681], ["O", 0.3066, 0.5757, 0.8515], ["O", 0.6515, 0.6415, 0.9728], ["Hf", 0.8741, 0.884, 0.5493], ["O", 0.4489, 0.6472, 0.9388], ["O", 0.6983, 0.9804, 0.6907], ["O", 0.4214, 0.6215, 0.7793], ["O", 0.4931, 0.4164, 0.7587], ["O", 0.7598, 0.2406, 0.6312], ["Zr", 0.1583, 0.9622, 0.8841], ["Zr", 0.7262, 0.4047, 0.6619], ["Hf", 0.1512, 0.7124, 0.5711], ["O", 0.0389, 0.969, 0.932], ["O", 0.6351, 0.9497, 0.607], ["O", 0.6302, 0.1174, 0.4707], ["O", 0.7808, 0.4615, 0.724], ["O", 0.8579, 0.8768, 0.6176], ["O", 0.5007, 0.4578, 0.5154], ["O", 0.7781, 0.5669, 0.8923], ["O", 0.7462, 0.6743, 0.5861], ["O", 0.4995, 0.1189, 0.6738], ["O", 0.6833, 0.6101, 0.6737], ["O", 0.0091, 0.8706, 0.8588], ["Hf", 0.0211, 0.8758, 0.661], ["O", 0.9179, 0.5071, 0.508], ["O", 0.3907, 0.2788, 0.8227], ["Zr", 0.8761, 0.6144, 0.7022], ["O", 0.9503, 0.2719, 0.8209], ["O", 0.8265, 0.0796, 0.5688], ["O", 0.2287, 0.4854, 0.7529], ["O", 0.5164, 0.7896, 0.8596], ["O", 0.8906, 0.4994, 0.6464], ["Hf", 0.6992, 0.4137, 0.8544], ["O", 0.7485, 0.0142, 0.9511], ["Zr", 0.665, 0.8132, 0.8083], ["O", 0.6919, 0.2644, 0.7115], ["Zr", 0.3486, 0.4528, 0.8012], ["O", 0.5034, 0.1365, 0.7636], ["O", 0.6244, 0.6241, 0.491], ["O", 0.1196, 0.6081, 0.4793], ["Zr", 0.693, 0.1714, 0.9164], ["O", 0.8707, 0.8466, 0.9783], ["O", 0.571, 0.542, 0.8607], ["Hf", 0.6271, 0.6709, 0.9003], ["O", 0.9752, 0.2474, 0.9526], ["O", 0.0262, 0.4158, 0.8833], ["O", 0.584, 0.2017, 0.9689], ["O", 0.1313, 0.1242, 0.4773], ["O", 0.1935, 0.9813, 0.8101], ["O", 0.9849, 0.9601, 0.5071], ["Zr", 0.8918, 0.5548, 0.5721], ["O", 0.7845, 0.2917, 0.4991], ["Zr", 0.7868, 0.261, 0.5623], ["Zr", 0.2896, 0.6378, 0.9106], ["O", 0.6748, 0.966, 0.7749], ["O", 0.3738, 0.0603, 0.8549], ["O", 0.8308, 0.4569, 0.8106], ["O", 0.4757, 0.9854, 0.5144], ["O", 0.8477, 0.8219, 0.7899], ["O", 0.9656, 0.7275, 0.5519], ["O", 0.3569, 0.9901, 0.7139], ["O", 0.5409, 0.4229, 0.6757], ["O", 0.5275, 0.7061, 0.6072], ["O", 0.1569, 0.0108, 0.6753], ["Zr", 0.5502, 0.5777, 0.727], ["O", 0.8505, 0.0863, 0.8821], ["O", 0.5766, 0.2803, 0.8811], ["O", 0.7969, 0.3147, 0.8987], ["O", 0.0283, 0.6955, 0.9483], ["O", 0.3808, 0.9416, 0.6219], ["O", 0.5681, 0.206, 0.5632], ["Zr", 0.8212, 0.2966, 0.7638], ["O", 0.8256, 0.7857, 0.693], ["O", 0.3903, 0.3588, 0.9829], ["O", 0.5951, 0.0442, 0.8783], ["O", 0.3879, 0.6061, 0.6911], ["O", 0.3595, 0.1558, 0.5945], ["Hf", 0.3158, 0.0909, 0.657], ["Zr", 0.7807, 0.0568, 0.6359], ["Hf", 0.0845, 0.388, 0.6182], ["O", 0.6549, 0.6741, 0.769], ["Zr", 0.1963, 0.9533, 0.7412], ["Hf", 0.4991, 0.0383, 0.5769], ["O", 0.2564, 0.3727, 0.5978]]}, "structure_after_r2scan": {"lattice_angstrom": [[11.106, 0.0, 0.0], [0.0, 11.106, 0.0], [0.0, 0.0, 30.202]], "sites_fractional": [["Si", 0.0313, 0.0193, 0.4611], ["Ge", 0.2287, 0.2367, 0.4557], ["Si", 0.9997, 0.5279, 0.4639], ["Ge", 0.2221, 0.7269, 0.4627], ["Si", 0.5188, 0.023, 0.4625], ["Ge", 0.7312, 0.2301, 0.4487], ["Si", 0.53, 0.5159, 0.4656], ["Ge", 0.7169, 0.7437, 0.4602], ["Si", 0.1039, 0.3794, 0.4177], ["Ge", 0.3778, 0.1251, 0.4146], ["Si", 0.1221, 0.8733, 0.4149], ["Ge", 0.3793, 0.6196, 0.4203], ["Si", 0.6181, 0.3806, 0.4125], ["Ge", 0.8849, 0.1151, 0.4131], ["Si", 0.6037, 0.8746, 0.4141], ["Ge", 0.8725, 0.6352, 0.4155], ["Si", 0.0002, 0.2491, 0.3678], ["Ge", 0.2489, 0.9977, 0.3684], ["Si", 0.0004, 0.7527, 0.3679], ["Ge", 0.2438, 0.4969, 0.3712], ["Si", 0.499, 0.2511, 0.3675], ["Ge", 0.7444, 0.9937, 0.3688], ["Si", 0.494, 0.7446, 0.3684], ["Ge", 0.7488, 0.5037, 0.3681], ["Si", 0.1223, 0.125, 0.3218], ["Ge", 0.3778, 0.375, 0.3218], ["Si", 0.1223, 0.625, 0.3218], ["Ge", 0.3778, 0.875, 0.3218], ["Si", 0.6223, 0.125, 0.3218], ["Ge", 0.8778, 0.375, 0.3218], ["Si", 0.6223, 0.625, 0.3218], ["Ge", 0.8778, 0.875, 0.3218], ["Si", 0.0027, 0.0, 0.2758], ["Ge", 0.2472, 0.25, 0.2758], ["Si", 0.0027, 0.5, 0.2758], ["Ge", 0.2472, 0.75, 0.2758], ["Si", 0.5027, 0.0, 0.2758], ["Ge", 0.7472, 0.25, 0.2758], ["Si", 0.5027, 0.5, 0.2758], ["Ge", 0.7472, 0.75, 0.2758], ["Si", 0.1223, 0.375, 0.2298], ["Ge", 0.3778, 0.125, 0.2298], ["Si", 0.1223, 0.875, 0.2298], ["Ge", 0.3778, 0.625, 0.2298], ["Si", 0.6223, 0.375, 0.2298], ["Ge", 0.8778, 0.125, 0.2298], ["Si", 0.6223, 0.875, 0.2298], ["Ge", 0.8778, 0.625, 0.2298], ["Si", 0.0027, 0.25, 0.1839], ["Ge", 0.2472, 0.0, 0.1839], ["Si", 0.0027, 0.75, 0.1839], ["Ge", 0.2472, 0.5, 0.1839], ["Si", 0.5027, 0.25, 0.1839], ["Ge", 0.7472, 0.0, 0.1839], ["Si", 0.5027, 0.75, 0.1839], ["Ge", 0.7472, 0.5, 0.1839], ["Si", 0.1223, 0.125, 0.1379], ["Ge", 0.3778, 0.375, 0.1379], ["Si", 0.1223, 0.625, 0.1379], ["Ge", 0.3778, 0.875, 0.1379], ["Si", 0.6223, 0.125, 0.1379], ["Ge", 0.8778, 0.375, 0.1379], ["Si", 0.6223, 0.625, 0.1379], ["Ge", 0.8778, 0.875, 0.1379], ["Si", 0.0071, 0.995, 0.0912], ["Ge", 0.2484, 0.2456, 0.0915], ["Si", 0.0052, 0.499, 0.0914], ["Ge", 0.249, 0.7477, 0.0879], ["Si", 0.5065, 0.996, 0.0912], ["Ge", 0.7507, 0.248, 0.0899], ["Si", 0.5034, 0.5048, 0.0915], ["Ge", 0.7461, 0.7524, 0.0938], ["Si", 0.118, 0.3662, 0.0449], ["Ge", 0.3881, 0.1248, 0.0458], ["Si", 0.123, 0.8721, 0.0394], ["Ge", 0.3857, 0.6255, 0.0401], ["Si", 0.624, 0.3822, 0.0459], ["Ge", 0.8864, 0.1191, 0.0448], ["Si", 0.613, 0.8581, 0.0447], ["Ge", 0.8872, 0.6386, 0.0497], ["Si", 0.0307, 0.218, 0.9981], ["Ge", 0.2475, 0.0163, 0.9972], ["Si", 0.9806, 0.7631, 0.9942], ["Ge", 0.272, 0.4648, 0.0021], ["Si", 0.4887, 0.2725, 0.0022], ["Ge", 0.7663, 0.966, 0.0063], ["Si", 0.5215, 0.7276, 0.9859], ["Ge", 0.7478, 0.5288, 0.005], ["O", 0.3241, 0.2936, 0.6848], ["Hf", 0.1611, 0.6383, 0.7143], ["O", 0.3035, 0.2837, 0.5044], ["Zr", 0.8317, 0.9618, 0.7364], ["O", 0.7368, 0.8039, 0.8769], ["O", 0.6667, 0.273, 0.8061], ["O", 0.0614, 0.5531, 0.5855], ["Hf", 0.6769, 0.7798, 0.6398], ["Zr", 0.1423, 0.3199, 0.7187], ["Hf", 0.522, 0.1674, 0.829], ["O", 0.5271, 0.8075, 0.6853], ["O", 0.0044, 0.623, 0.8449], ["O", 0.1893, 0.7597, 0.7764], ["Zr", 0.3989, 0.3114, 0.557], ["O", 0.1022, 0.8578, 0.6025], ["Zr", 0.35, 0.7607, 0.8114], ["Hf", 0.5022, 0.2664, 0.715], ["Zr", 0.9605, 0.2339, 0.8843], ["O", 0.278, 0.8144, 0.8799], ["O", 0.7057, 0.4452, 0.5811], ["O", 0.0221, 0.6893, 0.6736], ["Zr", 0.3452, 0.4637, 0.6472], ["O", 0.4648, 0.8637, 0.7797], ["O", 0.9127, 0.0223, 0.6746], ["Hf", 0.3721, 0.7719, 0.6472], ["Zr", 0.0042, 0.7643, 0.8021], ["O", 0.2102, 0.5244, 0.9511], ["O", 0.1896, 0.1601, 0.7523], ["O", 0.9886, 0.3698, 0.7471], ["O", 0.0154, 0.8877, 0.7365], ["Zr", 0.5282, 0.9736, 0.7246], ["O", 0.4591, 0.4601, 0.5941], ["O", 0.8604, 0.1242, 0.7555], ["O", 0.1607, 0.4831, 0.6714], ["Hf", 0.2291, 0.174, 0.8187], ["O", 0.0686, 0.2649, 0.664], ["O", 0.2939, 0.9815, 0.9402], ["O", 0.744, 0.8326, 0.5074], ["O", 0.1527, 0.1427, 0.9884], ["O", 0.1252, 0.1451, 0.8731], ["O", 0.244, 0.769, 0.5183], ["O", 0.2225, 0.796, 0.69], ["Zr", 0.0067, 0.4506, 0.8109], ["Hf", 0.8684, 0.9231, 0.907], ["O", 0.5254, 0.8422, 0.9496], ["O", 0.9984, 0.6158, 0.7545], ["Zr", 0.4441, 0.9383, 0.8986], ["Hf", 0.5814, 0.574, 0.5652], ["O", 0.9324, 0.3498, 0.5767], ["Zr", 0.9373, 0.5533, 0.9128], ["O", 0.2754, 0.6538, 0.6108], ["O", 0.1726, 0.3522, 0.8151], ["O", 0.8592, 0.4868, 0.9666], ["O", 0.2979, 0.5808, 0.8506], ["O", 0.6465, 0.6426, 0.9723], ["Hf", 0.8679, 0.8866, 0.5482], ["O", 0.4447, 0.6453, 0.9382], ["O", 0.6886, 0.9862, 0.6901], ["O", 0.4083, 0.6243, 0.7773], ["O", 0.4814, 0.4198, 0.757], ["O", 0.7514, 0.239, 0.6309], ["Zr", 0.1499, 0.9642, 0.8842], ["Zr", 0.7161, 0.4037, 0.6614], ["Hf", 0.1409, 0.7133, 0.5686], ["O", 0.0299, 0.9697, 0.9317], ["O", 0.6272, 0.95, 0.6053], ["O", 0.6297, 0.1156, 0.4685], ["O", 0.7753, 0.4594, 0.7223], ["O", 0.8481, 0.8747, 0.6165], ["O", 0.4921, 0.4593, 0.5135], ["O", 0.7678, 0.565, 0.8915], ["O", 0.735, 0.6728, 0.5846], ["O", 0.4889, 0.1193, 0.6739], ["O", 0.6731, 0.6075, 0.6726], ["O", 0.0014, 0.8722, 0.858], ["Hf", 0.0203, 0.876, 0.6598], ["O", 0.9123, 0.5072, 0.5059], ["O", 0.3814, 0.2801, 0.8205], ["Zr", 0.8654, 0.6148, 0.7009], ["O", 0.94, 0.27, 0.8206], ["O", 0.8194, 0.0798, 0.5678], ["O", 0.2183, 0.4864, 0.7516], ["O", 0.5073, 0.7885, 0.8591], ["O", 0.881, 0.5, 0.6445], ["Hf", 0.6889, 0.412, 0.854], ["O", 0.7398, 0.0131, 0.9507], ["Zr", 0.6553, 0.8131, 0.808], ["O", 0.68, 0.2659, 0.7109], ["Zr", 0.3375, 0.4557, 0.8007], ["O", 0.4925, 0.1356, 0.7626], ["O", 0.6215, 0.6225, 0.4887], ["O", 0.1174, 0.6067, 0.4786], ["Zr", 0.6824, 0.1688, 0.9158], ["O", 0.8641, 0.8473, 0.9784], ["O", 0.5606, 0.5404, 0.86], ["Hf", 0.6177, 0.669, 0.8999], ["O", 0.9679, 0.2491, 0.9524], ["O", 0.0135, 0.416, 0.8827], ["O", 0.5729, 0.2006, 0.9675], ["O", 0.1286, 0.1209, 0.4752], ["O", 0.1838, 0.9848, 0.8096], ["O", 0.9795, 0.958, 0.5051], ["Zr", 0.8827, 0.5551, 0.5699], ["O", 0.7795, 0.291, 0.4987], ["Zr", 0.7751, 0.2611, 0.5617], ["Zr", 0.2855, 0.6391, 0.9107], ["O", 0.6662, 0.9653, 0.774], ["O", 0.364, 0.0622, 0.8545], ["O", 0.8202, 0.4551, 0.8097], ["O", 0.4727, 0.985, 0.5119], ["O", 0.8383, 0.8216, 0.7889], ["O", 0.9555, 0.7268, 0.5499], ["O", 0.3472, 0.9836, 0.7127], ["O", 0.5292, 0.4225, 0.674], ["O", 0.5169, 0.7054, 0.6061], ["O", 0.1495, 0.0173, 0.6741], ["Zr", 0.5382, 0.5806, 0.7259], ["O", 0.8415, 0.0852, 0.8819], ["O", 0.5665, 0.2785, 0.8797], ["O", 0.7855, 0.3123, 0.8982], ["O", 0.0184, 0.6979, 0.9474], ["O", 0.3735, 0.9411, 0.6197], ["O", 0.5615, 0.2046, 0.5614], ["Zr", 0.8116, 0.2959, 0.7633], ["O", 0.8101, 0.7848, 0.6926], ["O", 0.3837, 0.3586, 0.9813], ["O", 0.5856, 0.0422, 0.877], ["O", 0.3757, 0.6087, 0.6892], ["O", 0.3539, 0.1559, 0.593], ["Hf", 0.3115, 0.0884, 0.6552], ["Zr", 0.7741, 0.055, 0.6351], ["Hf", 0.0719, 0.3907, 0.6173], ["O", 0.6435, 0.6748, 0.7678], ["Zr", 0.1846, 0.962, 0.7409], ["Hf", 0.4925, 0.0375, 0.5744], ["O", 0.2453, 0.3714, 0.5973]]}, "definitions": "The barrier for holes is the channel's valence edge less the insulator's, and that for electrons is the insulator's conduction edge less the channel's. By our own rule, the glass's valence edge passes over one filled level for every 20 anions, which in oxides usually puts it 0.2 to 0.7 eV under the highest, and with nitrogen can put it further. Its conduction edge passes over up to as many empty levels that are spread over fewer than ten atoms.", "run_times": ["r²SCAN and HSE06 on the channel's crystal in our DFT code (8 atoms): 40 s on 16 vCPUs (AMD EPYC).", "melt, quench and vibrations of the glass with PET-MAD, 6 runs (99 atoms): 1,718 to 1,877 s each on 4 vCPUs (AMD EPYC).", "r²SCAN relaxation of the glass in our DFT code, 6 runs (99 atoms): 141 to 843 s each on 16 vCPUs (AMD EPYC, Intel Xeon).", "levels of the glass in our DFT code, once with HSE06 and twice with dielectric-dependent PBE0, 6 runs (99 atoms): 269 to 452 s each on 16 vCPUs (AMD EPYC).", "melt and quench of the insulator on the channel with PET-MAD, 10 runs (224 atoms): 960 to 1,468 s each on 16 vCPUs (AMD EPYC).", "r²SCAN relaxation of the stack in our DFT code, 10 runs (224 atoms): 193 to 533 s each on 16 vCPUs (AMD EPYC, Intel Xeon)."]}